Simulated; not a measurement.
{"material": "amorphous Sn₅₂In₂₄Mg₂₄ oxide", "family": "amorphous oxide semiconductors", "design": {"base": "Sn", "second": "In", "second_percent": 24, "third": "Mg", "third_percent": 24, "fourth": null, "fourth_percent": 0}, "nominal_atomic_percent": {"In": 9.09, "Mg": 9.09, "O": 62.12, "Sn": 19.7}, "method": "One cell of this glass, which learned potentials quenched from the melt and DFT then relaxed. One cell's values scatter about the glass's. Springs kept the hot anions from pairing. So fast a quench leaves more disorder than a real glass has, and the composition may really crystallise or unmix. VASP then calculated the cells in r²SCAN+rVV10 at one k-point, without spin. A cell counts as relaxed if no force is over 0.15 eV/Å. A learned potential proposes how the ions follow a strain or a field, and directions in which it slides are pinned. That can leave one cell's modulus a fifth too high. The moduli are Voigt's averages, an upper bound. Neighbours are counted within 1.32 times the cation's usual distance to its three nearest anions, and their means are over the cations. The mean bond length averages each kind of bond's median. The formation energy is from the elements' crystals and molecules, whose runs had their own cutoff and k-meshes, with no correction. The electrons' responses are plain r²SCAN's. ε∞ is from our DFT code, by perturbation theory on a 3×3×3 mesh, with the cells as VASP had relaxed them. The ions' part of κ is VASP's, with Born charges from a finite field at one k-point. The spectrum is VASP's, of independent electrons on a 3×3×3 mesh, with the empty bands raised by HSE06's shift. Tauc's line is fitted where α is 30,000 to 200,000 per cm, and no gap is given where it ends well below the cells' lowest transitions. The index is at 633 nm, from our DFT code's ε∞, with that spectrum's dispersion.", "check_against_measurements": {"summary": "Against measurements on dense films and bulk glasses of oxides and oxynitrides, this method's mean error, and its root-mean-square error in a change, were: density 1% low and 5% (45 cases); Young's modulus 18% low and 21% (29 cases); index 1% high and 3% (34 cases); dielectric constant κ 3% low and 37% (76 cases); Tauc gap 13% low and 23% (31 cases, and 1 with no value). Over amorphous materials of all sorts, they were 1% high and 2% for 50 bond lengths, and 1% high and 13% for 53 coordination numbers. No formation energy or thermal conductivity was compared. Those cases had ε∞ from VASP's finite field at one k-point, so the index and κ with our DFT code's ε∞ haven't been compared with measurements.", "properties": {"density": {"bar": "met", "least_change_taken_as_resolved": "12%"}, "Young's modulus": {"bar": "missed, with an error in a change of 21% (23% among films), against a bar of 11% and 64% for predicting no change", "least_change_taken_as_resolved": "26%"}, "refractive index": {"bar": "missed, with an error in a change of 4.1% among films, against a bar of 3.5% and 19% for predicting no change", "least_change_taken_as_resolved": "7%"}, "dielectric constant κ": {"bar": "missed, with an error in a change of 37% (45% among films), against a bar of 15% and 90% for predicting no change", "least_change_taken_as_resolved": "57%"}, "mean bond length": {"bar": "missed, with an error in a change of 2.7% among films, against a bar of 2% and 22% for predicting no change", "least_change_taken_as_resolved": "4%"}, "mean coordination number": {"bar": "missed, with an error in a change of 13% (15% among films), against a bar of 10% and 69% for predicting no change", "least_change_taken_as_resolved": "17%"}}}, "atoms_in_the_cell": {"In": 10, "Mg": 9, "O": 64, "Sn": 20}, "density_g_per_cm3": 6.037, "youngs_modulus_gpa": 117.899, "mean_coordination": 5.59, "mean_bond_length_angstrom": 2.086, "formation_energy_ev_per_atom": -1.95, "static_dielectric_constant": 15.02, "refractive_index": 2.07, "bulk_modulus_gpa": 115.647, "shear_modulus_gpa": 44.32, "electronic_dielectric_constant": 4.077, "hse06_gap_between_levels_at_gamma_ev": 2.357, "failures": [], "structure_from_the_learned_potential": {"cubic_cell_side_angstrom": 10.95, "positions_angstrom": {"In": [[2.87, 10.155, 8.559], [7.56, 4.213, 9.086], [2.702, 2.997, 1.86], [1.528, 0.3, 2.771], [8.033, 7.116, 7.5], [6.144, 10.284, 2.461], [8.485, 8.135, 10.875], [3.313, 8.495, 1.648], [3.026, 9.726, 5.389], [10.607, 9.801, 6.839]], "Mg": [[4.846, 4.465, 6.914], [5.067, 1.414, 7.991], [10.923, 6.927, 6.084], [10.894, 1.435, 9.453], [3.88, 0.708, 0.353], [8.891, 6.415, 2.69], [0.772, 7.984, 3.336], [3.089, 6.525, 3.805], [7.427, 1.73, 3.716]], "O": [[4.483, 7.344, 0.113], [4.235, 2.592, 10.678], [10.201, 7.906, 7.854], [10.142, 3.873, 5.228], [2.446, 8.704, 10.285], [9.065, 2.631, 2.946], [6.691, 1.378, 1.36], [0.383, 5.428, 7.451], [5.822, 4.645, 2.145], [1.663, 6.205, 9.722], [6.155, 0.404, 4.291], [9.63, 9.879, 10.949], [10.558, 4.67, 10.701], [4.899, 8.995, 4.995], [7.499, 5.985, 3.957], [0.883, 2.643, 3.282], [5.846, 4.833, 10.443], [3.855, 5.395, 8.483], [4.486, 8.641, 8.451], [4.425, 2.993, 5.51], [1.956, 6.86, 1.973], [1.247, 9.47, 1.736], [10.579, 5.034, 2.337], [6.668, 2.572, 8.105], [2.894, 4.541, 3.307], [4.594, 0.143, 9.557], [1.146, 6.348, 4.585], [3.741, 2.869, 7.852], [7.904, 3.527, 0.211], [2.616, 8.505, 3.776], [4.921, 7.195, 2.658], [10.643, 7.462, 10.81], [1.205, 2.92, 8.885], [10.744, 8.658, 5.05], [2.122, 1.234, 1.066], [4.71, 5.738, 4.99], [6.737, 7.962, 6.221], [8.517, 1.789, 5.631], [9.978, 1.659, 0.293], [6.481, 10.885, 7.406], [9.401, 3.014, 8.204], [9.866, 8.047, 2.605], [9.153, 6.148, 6.025], [2.656, 0.642, 4.449], [6.895, 9.648, 0.436], [2.416, 4.388, 0.378], [7.749, 6.679, 1.126], [6.807, 3.442, 4.446], [4.26, 10.289, 1.669], [3.608, 0.392, 6.917], [1.741, 9.277, 6.997], [7.413, 8.369, 9.087], [7.576, 0.532, 9.614], [0.568, 1.628, 6.225], [1.175, 10.866, 9.604], [8.332, 10.852, 2.541], [1.819, 3.819, 5.896], [6.86, 5.073, 7.086], [8.66, 6.004, 9.207], [10.678, 0.094, 3.81], [7.181, 8.792, 3.67], [9.859, 0.307, 8.077], [4.619, 2.492, 2.454], [8.628, 10.048, 5.678]], "Sn": [[4.933, 3.944, 3.87], [10.639, 6.296, 9.062], [0.946, 4.475, 4.133], [6.194, 9.889, 9.353], [2.758, 1.992, 5.997], [3.486, 7.153, 9.352], [6.001, 7.266, 4.444], [10.23, 1.886, 4.534], [5.91, 3.136, 0.771], [9.238, 9.489, 3.819], [9.646, 3.438, 1.185], [0.604, 9.395, 10.818], [8.025, 4.654, 5.422], [8.336, 0.419, 0.536], [0.185, 3.474, 7.194], [0.966, 5.786, 0.718], [8.194, 1.318, 7.661], [5.84, 6.255, 1.011], [6.595, 9.938, 5.621], [2.981, 3.765, 9.452]]}}, "structure_relaxed_by_dft": {"cubic_cell_side_angstrom": 10.944, "positions_angstrom": {"In": [[2.872, 10.148, 8.565], [7.551, 4.217, 9.073], [2.678, 2.993, 1.871], [1.547, 0.281, 2.767], [8.036, 7.119, 7.496], [6.133, 10.271, 2.461], [8.485, 8.131, 10.872], [3.308, 8.483, 1.637], [3.023, 9.722, 5.392], [10.608, 9.803, 6.847]], "Mg": [[4.846, 4.462, 6.9], [5.056, 1.416, 8.003], [10.931, 6.936, 6.089], [10.893, 1.434, 9.455], [3.908, 0.726, 0.374], [8.895, 6.412, 2.69], [0.768, 7.985, 3.333], [3.091, 6.533, 3.813], [7.423, 1.729, 3.728]], "O": [[4.467, 7.316, 0.113], [4.241, 2.598, 10.647], [10.21, 7.906, 7.864], [10.137, 3.875, 5.216], [2.449, 8.698, 10.282], [9.056, 2.633, 2.937], [6.66, 1.362, 1.333], [0.38, 5.423, 7.447], [5.827, 4.638, 2.143], [1.67, 6.202, 9.714], [6.151, 0.398, 4.29], [9.624, 9.877, 0.01], [10.551, 4.665, 10.689], [4.89, 8.984, 4.99], [7.502, 5.978, 3.957], [0.884, 2.642, 3.278], [5.846, 4.845, 10.435], [3.862, 5.391, 8.475], [4.495, 8.638, 8.449], [4.416, 2.987, 5.495], [1.953, 6.856, 1.98], [1.24, 9.455, 1.73], [10.573, 5.038, 2.338], [6.655, 2.569, 8.109], [2.896, 4.549, 3.308], [4.589, 0.144, 9.565], [1.146, 6.356, 4.584], [3.733, 2.869, 7.836], [7.901, 3.512, 0.203], [2.61, 8.511, 3.769], [4.928, 7.195, 2.655], [10.641, 7.453, 10.81], [1.203, 2.918, 8.879], [10.742, 8.663, 5.051], [2.123, 1.223, 1.052], [4.711, 5.735, 4.985], [6.727, 7.955, 6.228], [8.514, 1.795, 5.625], [9.973, 1.66, 0.294], [6.467, 10.877, 7.41], [9.381, 3.029, 8.181], [9.857, 8.051, 2.6], [9.155, 6.155, 6.018], [2.657, 0.646, 4.45], [6.881, 9.621, 0.442], [2.401, 4.375, 0.379], [7.754, 6.667, 1.125], [6.799, 3.441, 4.451], [4.25, 10.278, 1.67], [3.601, 0.389, 6.922], [1.746, 9.248, 7.005], [7.42, 8.372, 9.078], [7.576, 0.522, 9.609], [0.572, 1.622, 6.216], [1.155, 10.849, 9.577], [8.324, 10.862, 2.549], [1.816, 3.821, 5.893], [6.859, 5.066, 7.075], [8.655, 6.0, 9.201], [10.673, 0.093, 3.795], [7.184, 8.783, 3.665], [9.853, 0.319, 8.072], [4.608, 2.488, 2.435], [8.615, 10.047, 5.686]], "Sn": [[4.928, 3.941, 3.86], [10.633, 6.286, 9.063], [0.953, 4.478, 4.136], [6.192, 9.885, 9.359], [2.756, 1.993, 5.998], [3.485, 7.151, 9.337], [6.004, 7.261, 4.447], [10.227, 1.883, 4.524], [5.907, 3.139, 0.759], [9.226, 9.49, 3.821], [9.643, 3.44, 1.178], [0.602, 9.387, 10.807], [8.033, 4.647, 5.421], [8.329, 0.423, 0.541], [0.179, 3.469, 7.187], [0.964, 5.785, 0.718], [8.182, 1.317, 7.654], [5.843, 6.253, 1.018], [6.58, 9.93, 5.628], [2.981, 3.766, 9.443]]}}, "run_times": ["r²SCAN response to a field in our DFT code, 4 runs (98 to 103 atoms): 24 to 41 s each on one H100."]}